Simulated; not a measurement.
{"material": "GaN with Mg on 16.7% of the cation sites and Sn on 16.7% of the cation sites, stress-free", "wanted": "its permittivity, stiffness and piezoelectric constants", "series": ["GaN with 8 Mg on cation sites and 8 X on cation sites, in a cell of 48 formula units, stress-free: the element X changes", "GaN with 8 X on cation sites and 8 Sn on cation sites, in a cell of 48 formula units, stress-free: the element X changes", "GaN with n Mg on cation sites and n Sn on cation sites, in a cell of 48 formula units, stress-free: the number n changes"], "method": "Plane-wave PAW DFT in our DFT code, at 0 K, in a neutral periodic cell of 48 formula units, Ga32Mg8Sn8N48, with a smooth cutoff centred at 570 eV (510 in HSE06). Structures were searched with the learned potential PET-MAD, and relaxed on the forces of r²SCAN+rVV10. The cations are in one fixed quasi-random arrangement. The cell's a and c are relaxed, and it keeps its hexagonal shape. Values in r²SCAN, PBEsol, LDA and HSE06 are each relaxed again in that functional, on its own lattice. Gaps are between the last filled and the first empty level on four k-points that include Γ, after a search for lower electronic states. Optical permittivities and Born charges are by perturbation theory, on k-points that our DFT code refines. The ions' harmonic response, the stiffness and the Berry phases are by finite differences on a shifted 2×2×2 k-mesh, and in HSE06 on those four points.", "definitions": "Permittivities are relative and at fixed strain, stiffnesses are at fixed field, and piezoelectric constants are the proper ones. All are those of one domain, with no part from moving walls, hopping defects or a change of phase. Axis 3 is c, from a cation to the anion that it bonds along c, and the tensors are averaged about it. d33f = e33/C33 and e31f = e31 − e33·C13/C33 are a clamped film's, kt² = e33²/(e33² + ε₀·ε33·C33), and the sound speed is the longitudinal one at open circuit. The effective polar frequency is that at which one vibration with all the Born charges' strength would give the ions' part of the permittivity. The shifts are means along axis 3, for a field or a strain along it, and linearity is tested only there. Coordinations are Hoppe's effective ones.", "known_errors": ["Mean errors of r²SCAN+rVV10 against measurements at room temperature, with marks that were set beforehand: undoped wurtzites' stiffness, 5% on 15 values (mark 10%); undoped wurtzites' piezoelectric constants, 17% on 6 values (mark 20%); undoped wurtzites' static permittivity, 8% on 5 values (mark 15%); d33 in wurtzite alloys other than AlScN, 57% on 4 values (mark 30%), which misses; their gain in d33, 37% on 6 changes with doping (mark 50%); wurtzites' optical permittivity, 12% on 11 values (mark 10%) and 37% on 5 changes with doping (mark 50%), which misses.", "For GaN alone, the sizes were off by these amounts: static permittivity +0 to +1% (2 values); stiffness −2 to +5% (5 values); optical permittivity +1% (1 value).", "Most alloys' measured values are films' or resonators', and laboratories differ by up to about half, so that error may not all be the method's. Strained films, GaN's piezoelectric constants and hosts other than AlN, GaN and ZnO weren't checked against measurements.", "Against denser k-meshes, in three alloys, the semilocal permittivities, stiffnesses and e33 moved by 0.2% at most, and the shears' e by under 2%.", "In 8 polar cells VASP, along our DFT code's patterns of shifts, differed on average by 12.6% in the ions' part of ε33, 1.2% in e33 and 0.3% in C33.", "In 12 nitride alloys, the standard deviation between two or three quasi-random arrangements was 0 to 8% in e33, 1 to 12% in d33f and 0 to 5% in ε33."], "phases": {"wurtzite": {"static_permittivity_33": {"r²SCAN+rVV10": 11.38, "r²SCAN": 11.46, "PBEsol": 12.37, "LDA": 11.81, "HSE06": 10.93}, "static_permittivity_11": {"r²SCAN+rVV10": 10.19, "r²SCAN": 10.26, "PBEsol": 11.06, "LDA": 10.59, "HSE06": 9.77}, "optical_permittivity_33": {"r²SCAN+rVV10": 5.92, "r²SCAN": 5.91, "PBEsol": 6.68, "LDA": 6.39, "HSE06": 5.42}, "optical_permittivity_11": {"r²SCAN+rVV10": 5.72, "r²SCAN": 5.71, "PBEsol": 6.42, "LDA": 6.15, "HSE06": 5.26}, "e33_C_per_m2": {"r²SCAN+rVV10": 1.09, "r²SCAN": 1.02, "PBEsol": 1.05, "LDA": 1.13, "HSE06": 1.04}, "e31_C_per_m2": {"r²SCAN+rVV10": -0.51, "r²SCAN": -0.48, "PBEsol": -0.5, "LDA": -0.54, "HSE06": -0.48}, "e15_C_per_m2": {"r²SCAN+rVV10": -0.35, "r²SCAN": -0.32, "PBEsol": -0.34, "LDA": -0.37, "HSE06": -0.33}, "d33_pm_per_V": {"r²SCAN+rVV10": 4.8, "r²SCAN": 4.5, "PBEsol": 4.9, "LDA": 5.0, "HSE06": 4.5}, "d31_pm_per_V": {"r²SCAN+rVV10": -2.3, "r²SCAN": -2.1, "PBEsol": -2.4, "LDA": -2.4, "HSE06": -2.1}, "d15_pm_per_V": {"r²SCAN+rVV10": -4.3, "r²SCAN": -3.9, "PBEsol": -4.5, "LDA": -4.7, "HSE06": -3.9}, "d33f_pm_per_V": {"r²SCAN+rVV10": 3.46, "r²SCAN": 3.26, "PBEsol": 3.53, "LDA": 3.55, "HSE06": 3.29}, "e31f_C_per_m2": {"r²SCAN+rVV10": -0.84, "r²SCAN": -0.77, "PBEsol": -0.82, "LDA": -0.89, "HSE06": -0.79}, "thickness_coupling_kt2_percent": {"r²SCAN+rVV10": 3.6, "r²SCAN": 3.2, "PBEsol": 3.3, "LDA": 3.7, "HSE06": 3.4}, "C33_GPa": {"r²SCAN+rVV10": 315, "r²SCAN": 312, "PBEsol": 297, "LDA": 318, "HSE06": 316}, "C11_GPa": {"r²SCAN+rVV10": 304, "r²SCAN": 301, "PBEsol": 285, "LDA": 303, "HSE06": 308}, "C12_GPa": {"r²SCAN+rVV10": 123, "r²SCAN": 118, "PBEsol": 115, "LDA": 124, "HSE06": 120}, "C13_GPa": {"r²SCAN+rVV10": 94, "r²SCAN": 91, "PBEsol": 89, "LDA": 97, "HSE06": 93}, "C44_GPa": {"r²SCAN+rVV10": 81, "r²SCAN": 81, "PBEsol": 75, "LDA": 79, "HSE06": 84}, "sound_speed_along_c_km_per_s": {"r²SCAN+rVV10": 7.53, "r²SCAN": 7.5, "PBEsol": 7.32, "LDA": 7.48, "HSE06": 7.54}, "gap_eV": {"r²SCAN+rVV10": 1.13, "r²SCAN": 1.13, "PBEsol": 0.7, "LDA": 0.84, "HSE06": 1.98}, "lattice_constants_A": {"r²SCAN+rVV10": [3.259, 5.271], "r²SCAN": [3.267, 5.283], "PBEsol": [3.265, 5.284], "LDA": [3.235, 5.237], "HSE06": [3.265, 5.272]}, "what_explains_them_in_r²SCAN+rVV10": {"c_over_a": 1.617, "mean_u": 0.3786, "least_and_most_buckling_of_a_column_A": [0.53, 0.71], "volume_per_cation_site_A3": 24.24, "density_g_per_cm3": 5.776, "by_element": {"Ga": {"coordination": 3.9, "bond_A": 1.954, "bader_charge_e": 1.65, "born_charge_11_33_e": [2.66, 2.77], "shift_against_N_pm_per_MV_per_cm": 0.24, "shift_against_N_pm_per_percent_of_strain": 0.79}, "Mg": {"coordination": 4.0, "bond_A": 2.054, "bader_charge_e": 1.7, "born_charge_11_33_e": [1.85, 2.0], "shift_against_N_pm_per_MV_per_cm": 0.25, "shift_against_N_pm_per_percent_of_strain": 1.23}, "Sn": {"coordination": 4.0, "bond_A": 2.054, "bader_charge_e": 2.02, "born_charge_11_33_e": [3.24, 3.49], "shift_against_N_pm_per_MV_per_cm": 0.33, "shift_against_N_pm_per_percent_of_strain": 1.43}, "N": {"coordination": 3.9, "bond_A": 1.984, "bader_charge_e": -1.72, "born_charge_11_33_e": [-2.62, -2.76]}}, "largest_shear_stress_that_the_held_shape_leaves_GPa": 0.2, "effective_polar_frequency_11_33_per_cm": [523, 498], "ions'_part_of_the_permittivity_33": {"linear": 5.46, "between fields of ±1 MV/cm": 5.46}, "with_the_ions_clamped": {"e33_C_per_m2": -0.7, "C33_GPa": 406}, "ions'_part_of_e33_C_per_m2": {"linear": 1.8, "between strains of ±0.5%": 1.8}}}}, "changes": {"from": "GaN, stress-free", "the wurtzite phase's static permittivity along c": {"r²SCAN+rVV10": 0.84, "r²SCAN": 0.83, "PBEsol": 1.18, "LDA": 1.11, "HSE06": 0.65, "methods_agree_on_the_sign": "yes"}, "the wurtzite phase's e33, in C/m²": {"r²SCAN+rVV10": 0.3, "r²SCAN": 0.29, "PBEsol": 0.3, "LDA": 0.32, "HSE06": 0.27, "methods_agree_on_the_sign": "yes"}, "the wurtzite phase's d33 with its plane clamped, in pm/V": {"r²SCAN+rVV10": 1.5, "r²SCAN": 1.44, "PBEsol": 1.57, "LDA": 1.57, "HSE06": 1.37, "methods_agree_on_the_sign": "yes"}, "the wurtzite phase's thickness coupling kt², in %": {"r²SCAN+rVV10": 2.0, "r²SCAN": 1.8, "PBEsol": 1.8, "LDA": 2.0, "HSE06": 1.8, "methods_agree_on_the_sign": "yes"}, "the wurtzite phase's C33, in GPa": {"r²SCAN+rVV10": -89, "r²SCAN": -87, "PBEsol": -85, "LDA": -91, "HSE06": -85, "methods_agree_on_the_sign": "yes"}}, "r²SCAN+rVV10_structure_of_the_wurtzite_phase": {"cell_A": [[9.778, 0.0, 0.0], [0.0, 11.29, 0.0], [0.0, 0.0, 10.542]], "fractional_positions": {"Ga": "0.9930 0.0038 0.9960; 0.1674 0.2414 0.0016; 0.0038 0.1617 0.2489; 0.9958 0.0045 0.5016; 0.1633 0.2478 0.5025; 0.0002 0.1678 0.7482; 0.1658 0.4101 0.7480; 0.9954 0.6712 0.2561; 0.1652 0.9284 0.2501; 0.9982 0.4969 0.5104; 0.9933 0.6672 0.7461; 0.1675 0.9263 0.7490; 0.3286 0.1651 0.2548; 0.4999 0.4101 0.2518; 0.5029 0.2438 0.5047; 0.3367 0.4971 0.9993; 0.5054 0.7531 0.9878; 0.5028 0.9266 0.2541; 0.5103 0.7593 0.5100; 0.4979 0.9159 0.7505; 0.8328 0.2423 0.9930; 0.6670 0.1587 0.2543; 0.6677 0.9981 0.5023; 0.8329 0.2434 0.5052; 0.6654 0.1641 0.7432; 0.8293 0.4132 0.7451; 0.6617 0.5019 0.9915; 0.8337 0.9231 0.2528; 0.6695 0.5002 0.5104; 0.8314 0.7556 0.5068; 0.6684 0.6678 0.7505; 0.8350 0.9216 0.7521", "Mg": "0.1678 0.4084 0.2499; 0.3374 0.0003 0.9981; 0.3377 0.0048 0.4978; 0.3333 0.1627 0.7418; 0.5031 0.4133 0.7482; 0.3380 0.6676 0.7543; 0.6677 0.9957 0.9947; 0.8284 0.7582 0.9931", "Sn": "0.9991 0.4963 0.9938; 0.1642 0.7580 0.9914; 0.1622 0.7591 0.5081; 0.4987 0.2471 0.9966; 0.3352 0.6672 0.2426; 0.3324 0.4914 0.5067; 0.8345 0.4096 0.2536; 0.6714 0.6717 0.2507", "N": "0.9979 0.0000 0.1862; 0.1641 0.2402 0.1858; 0.9972 0.1676 0.4356; 0.1549 0.4157 0.4428; 0.9995 0.0039 0.6856; 0.1562 0.2519 0.6852; 0.0000 0.1700 0.9362; 0.1736 0.4107 0.9394; 0.9987 0.5083 0.1909; 0.1579 0.7554 0.1941; 0.9929 0.6620 0.4422; 0.1564 0.9236 0.4332; 0.9973 0.4993 0.6958; 0.1572 0.7538 0.7005; 0.9969 0.6653 0.9314; 0.1582 0.9268 0.9354; 0.3347 0.9999 0.1990; 0.5029 0.2469 0.1968; 0.3324 0.1810 0.4374; 0.5113 0.4161 0.4370; 0.3332 0.9884 0.6887; 0.5091 0.2455 0.6833; 0.3268 0.1699 0.9376; 0.4996 0.4217 0.9444; 0.3410 0.4943 0.1888; 0.5032 0.7598 0.1826; 0.3400 0.6708 0.4417; 0.5109 0.9127 0.4364; 0.3251 0.4963 0.6964; 0.5100 0.7502 0.6881; 0.3366 0.6626 0.9541; 0.5000 0.9086 0.9327; 0.6688 0.9998 0.1938; 0.8333 0.2407 0.1839; 0.6698 0.1652 0.4386; 0.8330 0.4143 0.4485; 0.6689 0.9986 0.6869; 0.8339 0.2489 0.6887; 0.6720 0.1691 0.9305; 0.8244 0.4107 0.9373; 0.6626 0.4967 0.1852; 0.8418 0.7572 0.1925; 0.6695 0.6648 0.4461; 0.8350 0.9168 0.4404; 0.6755 0.5049 0.6897; 0.8335 0.7530 0.6899; 0.6625 0.6613 0.9377; 0.8416 0.9232 0.9313"}}, "run_times": ["one phase's search with PET-MAD, and its r²SCAN+rVV10 relaxations in our DFT code, 2 runs (96 atoms): 100 to 138 s each on 8 vCPUs (AMD EPYC).", "r²SCAN+rVV10 relaxations and responses to fields and strains, for 1 phase, in our DFT code (96 atoms): 6,372 s on 16 vCPUs (Intel Xeon).", "the phases relaxed again in r²SCAN, in our DFT code, with steps from PET-MAD (96 atoms): 76 s on 8 vCPUs (Intel Xeon).", "r²SCAN relaxations and responses to fields and strains, for 1 phase, in our DFT code (96 atoms): 87 s on one H100.", "the phases relaxed again in PBEsol, in our DFT code, with steps from PET-MAD (96 atoms): 38 s on 8 vCPUs (Intel Xeon).", "PBEsol relaxations and responses to fields and strains, for 1 phase, in our DFT code (96 atoms): 2,066 s on 16 vCPUs (AMD EPYC).", "the phases relaxed again in LDA, in our DFT code, with steps from PET-MAD (96 atoms): 71 s on 8 vCPUs (Intel Xeon).", "LDA relaxations and responses to fields and strains, for 1 phase, in our DFT code (96 atoms): 2,330 s on 16 vCPUs (AMD EPYC).", "HSE06 relaxations and responses to fields and strains, for 1 phase, in our DFT code (96 atoms): 248 s on one H100."]}